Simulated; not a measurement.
{"formula": "Rb4Cd3Br10", "space_group": "I4/mmm", "property": "effective masses", "method": {"name": "r²SCAN+rVV10 without spin–orbit coupling or phonons, as the bare bands' conductivity masses, averaged over each edge's carriers at 300 K", "program": "The DFT code and BoltzTraP2 26.3.1", "known_error": "In our tests against HSE06 with spin–orbit coupling, r²SCAN's mean masses were 8% off for the electrons of 12 semiconductors and 13% off for the holes of nine, which were mostly too light."}, "notes": ["A carrier's mass is the harmonic mean over directions.", "The distance to the next band is the least at one k-point, among the states within 0.1 eV of the edge.", "Coordinates of k are in the reciprocal axes of the conventional cell.", "The remaining notes are on the crystal's structure and ground state.", "The gap of a halide in r²SCAN+rVV10 is typically 25 to 35% too narrow, by our tests."], "structure": {"cell": {"a": 5.461, "c": 38.403}, "sites": [["Rb", "4e", 0, 0, 0.3019], ["Rb", "4e", 0, 0, 0.4321], ["Cd", "2a", 0, 0, 0], ["Cd", "4e", 0, 0, 0.1442], ["Br", "4c", 0, 0.5, 0], ["Br", "4e", 0, 0, 0.071], ["Br", "4e", 0, 0, 0.2139], ["Br", "8g", 0, 0.5, 0.1383]], "relaxed_in": "r²SCAN+rVV10", "starting_structure": "a calculated one from the Alexandria database"}, "values": {"electron_mass_mₑ": 0.36, "electron_masses_by_direction_mₑ": {"in the ab plane": 0.26, "along c": 2.4}, "electron_density_of_states_mass_mₑ": 0.43, "effective_density_of_conduction_states_at_300_K_per_cm3": 7.1e+18, "conduction_bottom_at": "Γ", "distance_to_the_next_conduction_band_eV": 0.83, "hole_mass_mₑ": 2.5, "hole_masses_by_direction_mₑ": {"in the ab plane": 1.7, "along c": 34}, "hole_density_of_states_mass_mₑ": 4.2, "effective_density_of_valence_states_at_300_K_per_cm3": 2.1e+20, "valence_top_at": "zone-boundary point k = (0.5, 0.5, 0.5)", "distance_to_the_next_valence_band_eV": 0.0}, "ground_state": {"method": "r²SCAN+rVV10", "program": "dft", "energy_above_hull_meV_per_atom": 37, "magnetic_order": "none"}, "run_times": {"this_property": ["r²SCAN+rVV10 single point with band energies, 6 runs (17 atoms, 25 k-points): from 8 s (bands at 21 k-points) to 53 s (bands at 320 k-points) on 16 vCPUs (Intel Xeon), summing to 2.9 min.", "r²SCAN+rVV10 single point with band energies (17 atoms, 25 k-points, bands at 1 k-point): 7 s on 4 vCPUs (Intel Xeon).", "BoltzTraP2, band interpolation and Boltzmann transport (17 atoms, 12 bands, 418 irreducible k-points): 8 s on 4 vCPUs (AMD EPYC).", "Together these used 47 vCPU-minutes."]}}